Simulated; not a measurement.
{"formula": "CoSb3", "space_group": "Im-3", "property": "the optical frequencies, with the atoms that move in each", "method": {"name": "lattice dynamics at Γ, starting from the crystal as relaxed in r²SCAN+D4", "program": "our DFT code", "run_in": "r²SCAN+D4", "as_run": ["Our DFT code calculated the vibrations at Γ from displacements in r²SCAN+D4, for the relaxed crystal."], "in_general": "The harmonic frequencies at the zone centre of the primitive cell are calculated in the ground state's own method and magnetic order, for a metal or an insulator. They leave out the longitudinal shift, anharmonicity and the rest of the zone, so they can't show that a crystal is stable. Against 15 or more crystals' measurements, r²SCAN's and HSE06's highest frequency was typically 2 or 3% off, more if soft. Our DFT code gives the force constants, or VASP the forces on displaced atoms, from which our own scripts take them. The scripts impose the crystal's symmetry and the acoustic sum rule, and find the modes."}, "notes": ["Our DFT code calculated the vibrations at Γ from displacements in r²SCAN+D4, for the relaxed crystal."], "structure": {"cell": {"a": 9.02}, "sites": [["Co", "8c", 0.25, 0.25, 0.25], ["Sb", "24g", 0, 0.1586, 0.3339]], "relaxed_in": "r²SCAN+D4", "starting_structure": "a measured one from the Crystallography Open Database"}, "values": {"lowest_optical_vibration_at_Γ_in_cm⁻¹": 83, "highest_vibration_at_Γ_without_the_longitudinal_shift_in_cm⁻¹": 274}, "notes_on_the_results": {"notes": ["Optical vibrations at Γ in cm⁻¹, each with the element that has the largest share of its kinetic energy: 83 (×3, 98% Sb), 88 (×3, 100% Sb), 113 (×3, 100% Sb), 117 (80% Sb), 123 (×3, 90% Sb), 135 (×2, 80% Sb), 137 (×2, 100% Sb), 148 (×3, 96% Sb), 154 (×3, 100% Sb), 155 (100% Sb), 179 (×3, 90% Sb), 182 (100% Sb), 182 (×3, 100% Sb), 190 (×2, 100% Sb), 248 (×3, 87% Co), 253 (80% Co), 257 (×3, 89% Co), 266 (×2, 80% Co), 274 (×3, 85% Co). In a polar crystal these are the transverse frequencies.", "Each element's frequency in cm⁻¹, if one of its atoms moved in every primitive cell, all in step, with the other atoms held, as a root mean square over sites and directions: Co 245 and Sb 146. The root mean square of all the frequencies at Γ, with the three acoustic ones as zero, is 176 cm⁻¹."]}, "run_times": {"this_calculation": ["Our DFT code, r²SCAN+D4 finite-difference Γ-point phonons with their ground state (16 atoms, 5×5×5 k-mesh): 3.9 min on 16 vCPUs (AMD EPYC)."]}}